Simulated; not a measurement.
{"formula": "ZrPdAuGa", "space_group": "F-43m", "property": "relaxed structure and formation energy", "method": {"name": "r²SCAN", "program": "our DFT code", "known_error": "On alloys and other crystals with few anions or none in our tests, it missed measured formation enthalpies by 0.05 eV per atom and volumes by 1.5% on average. Its competing phases and elements may have used any of our builds. Put on one zero, their energies agreed within 0.13 meV per atom in nine of ten, but about one magnetic run in fifty ended in another state."}, "notes": ["A learned potential took the relaxation's first steps, and DFT finished it. No distortion of lower symmetry was looked for, except any that an order of spins or orbitals brings, so the crystal may be unstable against one.", "The values with spin–orbit coupling rest on a further run, with no atom moved. All the others leave it out. In our tests on six compounds, our DFT code and VASP differed by 0.01 eV per atom on average in the coupling's effect on the formation energy.", "The hull is built from a list of measured and predicted phases of these elements, in the same method. Most of those were relaxed by a learned potential and then loosely by DFT, which in a few left the potential's cell as it was.", "In our tests the cohesive energies of 22 transition metals missed by 0.4 eV per atom on average, and a compound carries its elements' errors in proportion.", "The states at the Fermi level are averaged over about 0.1 eV.", "Our list of phases has no other structure of this formula, so none was compared."], "caution": "Some of these results are doubtful; see the notes after them.", "structure": {"cell": {"a": 6.514}, "sites": [["Zr", "4a", 0, 0, 0], ["Pd", "4c", 0.25, 0.25, 0.25], ["Au", "4d", 0.75, 0.75, 0.75], ["Ga", "4b", 0.5, 0.5, 0.5]], "relaxed_in": "r²SCAN", "before_relaxation": {"source": "a calculated one from the Alexandria database", "space_group": "F-43m", "cell": {"a": 6.569}, "sites": [["Zr", "4a", 0, 0, 0], ["Pd", "4c", 0.25, 0.25, 0.25], ["Au", "4d", 0.75, 0.75, 0.75], ["Ga", "4b", 0.5, 0.5, 0.5]]}}, "values": {"formation_energy_eV_per_atom": -0.609, "energy_above_hull_meV_per_atom": 109, "cohesive_energy_eV_per_atom": 4.62, "band_gap_eV": 0.0, "states_at_fermi_level_per_eV_per_atom": 0.39, "unenhanced_sommerfeld_coefficient_mJ_per_K2_per_mol_of_atoms": 0.91, "density_g_per_cm3": 11.16, "volume_Å3_per_atom": 17.27, "magnetic_order": "none", "formation_energy_with_spin_orbit_eV_per_atom": -0.622, "band_gap_with_spin_orbit_eV": 0.0, "states_at_fermi_level_with_spin_orbit_per_eV_per_atom": 0.39, "dimensions_of_bonding": 3, "is_polar": false, "nearest_neighbours_Å": {"Pd–Ga": 2.82, "Zr–Au": 2.82, "Zr–Pd": 2.82}, "neighbours": {"Zr": "4 Au at 2.82 Å, 4 Pd at 2.82 Å and 6 Ga at 3.26 Å", "Pd": "4 Zr at 2.82 Å, 4 Ga at 2.82 Å and 6 Au at 3.26 Å", "Au": "4 Zr at 2.82 Å, 4 Ga at 2.82 Å and 6 Pd at 3.26 Å", "Ga": "4 Pd at 2.82 Å, 4 Au at 2.82 Å and 6 Zr at 3.26 Å"}, "lowest_mixture_of_other_formulas": [{"formula": "ZrAuGa", "space_group": "P-6m2", "share_of_atoms": 0.375, "formation_energy_eV_per_atom": -0.68, "structure_is_from": "the Materials Project"}, {"formula": "ZrPdAu", "space_group": "I4mm", "share_of_atoms": 0.375, "formation_energy_eV_per_atom": -0.796, "structure_is_from": "OQMD"}, {"formula": "PdGa", "space_group": "P2_13", "share_of_atoms": 0.25, "formation_energy_eV_per_atom": -0.656, "structure_is_from": "the Materials Project"}], "energy_above_that_mixture_meV_per_atom": 109}, "notes_on_the_results": {"notes": ["In a separate calculation of its elastic constants at 0 K, a strain lowered the structure's energy, so it came out mechanically unstable. These values are for it undistorted.", "The formation energy is relative to ω-Zr (lower in r²SCAN than its usual form), fcc Pd (ferromagnetic in r²SCAN, unlike the real metal; the moments lower that metal by about 10 meV per Pd atom), fcc Au and α-Ga.", "No lower state came from starting with parallel or opposed spins."]}, "run_times": {"relaxation_and_ground_state": ["The learned potential PET-MAD, first guess at the structure, which DFT may not use (4 atoms): 10 s on 4 vCPUs (Intel Xeon).", "Our DFT code, r²SCAN single point, 7 runs: from 5 s (4 atoms, 8×8×8 k-mesh, light settings) to 16 s (8 atoms, 256 k-points, spin-polarised, light settings) on 4 vCPUs (AMD EPYC), summing to 60 s.", "Our DFT code, r²SCAN relaxation, 2 runs (4 atoms, 4 steps): 9 s (8×8×8 k-mesh) and 19 s (15×15×15 k-mesh) on 4 vCPUs (AMD EPYC).", "Our DFT code, r²SCAN single point with band energies (4 atoms, 9×9×9 k-mesh, bands at 108 k-points): 9 s on 4 vCPUs (AMD EPYC).", "Our DFT code, r²SCAN single point with density of states (4 atoms, 2,000 k-points): 11 s on 4 vCPUs (AMD EPYC).", "Our DFT code, r²SCAN+SOC single point with density of states (4 atoms, 2,000 k-points): 11 s on 16 vCPUs (AMD EPYC).", "Together these used 11 vCPU-minutes."]}}